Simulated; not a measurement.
{"formula": "Mn5GeB2", "space_group": "I4/mcm", "property": "magnetic moments under pressure", "method": {"name": "r²SCAN, from cells of slightly less and more volume with the shape and atoms relaxed, at 0 K", "program": "dft", "known_error": "In our tests of r²SCAN on three strongly magnetic metals, the net moment's fall with pressure was within 12% of the measured one in two of them, but three times too small in YFe₂, and in 29 crystals whose d ln m/d ln V was 1 or more, another meta-GGA found no magnetic order in half, and typically differed by a factor of two in the rest."}, "notes": ["r²SCAN can give V, Cr or Mn moments that are too large, or that the real metal lacks, and may then make it far too soft. In one test, on ten metals in which a third or more of the atoms were of those elements and had at least 1 μB, three bulk moduli were 24 to 43% below the measured ones, and the rest within 18%.", "The remaining notes are on the crystal's structure and ground state.", "r²SCAN can give a metal moments that are too large, or that the real one lacks, and can choose the wrong order."], "values": {"log_moment_slope_with_log_volume": 1.51, "hydrostatic_bulk_modulus_GPa": 124}, "structure": {"cell": {"a": 5.645, "c": 10.761}, "sites": [["Mn", "4c", 0, 0, 0], ["Mn", "16l", 0.1706, 0.6706, 0.1314], ["Ge", "4a", 0, 0, 0.25], ["B", "8h", 0.3818, 0.8818, 0]], "relaxed_in": "r²SCAN", "starting_structure": "a calculated one from the Alexandria database"}, "ground_state": {"method": "r²SCAN", "program": "dft", "energy_above_hull_meV_per_atom": 53, "magnetic_order": "ferromagnetic"}, "notes_on_the_results": {"notes": ["With 2% less and more volume (steps of 0.02 in ln V), and the shape and atoms relaxed, in the same magnetic order, the pressure changes by +2.45 and −2.49 GPa, which is a bulk modulus of 124 GPa. Each 1% of volume changes a by 0.24% and c by 0.53%.", "The integral of the spin density's size, which is 1.65 μB per atom, changes by −3.23% when squeezed and by +2.79% when stretched, so d ln m/d ln V is 1.51. The net moment changes by −0.303 and +0.222 μB per formula unit."]}, "run_times": {"this_property": ["r²SCAN relaxation in a fixed cell, 5 runs (16 atoms, 600 k-points, spin-polarised): from 30 s (2 steps) to 43 s (4 steps) on 16 vCPUs (AMD EPYC), summing to 2.8 min."]}}